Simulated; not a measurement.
{"formula": "C16H16CdN6O8", "space_group": "P-1", "property": "Seebeck coefficient against doping and temperature", "of": {"carriers": "holes"}, "method": {"name": "Boltzmann equation at a constant relaxation time, on r²SCAN's bands with spin–orbit coupling and without rVV10", "program": "The DFT code and BoltzTraP2 26.3.1", "known_error": "In our only tests with gaps over 1 eV in r²SCAN, on three oxides and TiCoSb, whose gaps reach 2.2 eV, it fell short of all 14 measured coefficients, typically by a third. Our checks add no k-points between the lines that a note describes, so a value can occasionally be off by several times what they show, above all where many bands cross near an edge, as in a supercell."}, "notes": ["Each mass is that of one parabolic band with as many holes and the same conductivity or Seebeck coefficient.", "The values without an axis are for grains of all orientations side by side. In so low a symmetry the axes are the conductivity's principal ones, which are found anew at each doping and temperature.", "While one sign of carrier conducts, the coefficient depends on how the relaxation time changes with energy, and not on its length. The second set of values has scattering in proportion to the density of states, which in doped crystals missed measurements by more, nearly always falling short, and sometimes had the wrong sign.", "Doping only moves the Fermi level in the static crystal's bands, which is crude at 10²¹ per cm³. Phonon drag and polarons are left out, and whether the crystal can be so doped or so heated isn't calculated.", "The remaining notes are on the crystal's structure and ground state.", "The gap in r²SCAN+rVV10 is typically 20 to 30% too narrow, by our tests."], "caution": "Some of these results are doubtful; see the notes after them.", "structure": {"cell": {"a": 7.107, "b": 7.577, "c": 8.949, "alpha": 80.71, "beta": 80.33, "gamma": 64.88}, "sites": [["Cd", "1a", 0, 0, 0], ["C", "2i", 0.0873, 0.6775, 0.7682], ["C", "2i", 0.1607, 0.4947, 0.7148], ["C", "2i", 0.2473, 0.5431, 0.9877], ["C", "2i", 0.281, 0.3303, 0.8052], ["C", "2i", 0.3243, 0.3564, 0.9441], ["C", "2i", 0.3537, 0.1215, 0.7753], ["C", "2i", 0.4598, 0.8347, 0.4795], ["C", "2i", 0.4625, 0.1524, 0.3756], ["O", "2i", 0.0204, 0.1733, 0.6005], ["O", "2i", 0.1983, 0.8523, 0.2036], ["O", "2i", 0.2729, 0.5787, 0.349], ["O", "2i", 0.3076, 0.0112, 0.8806], ["N", "2i", 0.1282, 0.7018, 0.9023], ["N", "2i", 0.1487, 0.7508, 0.3195], ["N", "2i", 0.4712, 0.0529, 0.648], ["H", "2i", 0.0069, 0.1903, 0.2983], ["H", "2i", 0.1215, 0.4843, 0.6057], ["H", "2i", 0.2818, 0.5677, 0.0938], ["H", "2i", 0.2889, 0.8986, 0.4939], ["H", "2i", 0.2918, 0.2234, 0.3859], ["H", "2i", 0.4195, 0.2319, 0.0163], ["H", "2i", 0.4742, 0.7762, 0.7218], ["H", "2i", 0.483, 0.3173, 0.5425]], "relaxed_in": "r²SCAN+rVV10", "starting_structure": "a measured one from the Crystallography Open Database"}, "values": {"net_doping_per_cm3": [1e+18, 1e+19, 1e+20, 1e+21], "seebeck_coefficient_microvolt_per_K": {"300 K": [708, 510, 312, 119], "600 K": [814, 616, 418, 230], "900 K": [858, 659, 461, 266]}, "seebeck_coefficient_with_scattering_by_density_of_states_microvolt_per_K": {"300 K": [667, 468, 270, 81], "600 K": [804, 605, 409, 230], "900 K": [866, 668, 470, 279]}, "seebeck_coefficient_by_axis_microvolt_per_K": {"best conducting": {"300 K": [715, 517, 319, 128], "600 K": [846, 647, 450, 265], "900 K": [885, 687, 489, 292]}, "second": {"300 K": [702, 503, 305, 107], "600 K": [762, 563, 365, 166], "900 K": [794, 596, 398, 200]}, "third": {"300 K": [702, 503, 305, 112], "600 K": [776, 578, 380, 182], "900 K": [799, 601, 402, 199]}}, "conductivity_over_relaxation_time_1e18_per_ohm_m_s": {"300 K": [0.0011, 0.011, 0.1, 0.73], "600 K": [0.00054, 0.0054, 0.053, 0.48], "900 K": [0.00046, 0.0046, 0.045, 0.43]}, "conductivity_over_relaxation_time_by_axis_1e18_per_ohm_m_s": {"best conducting": {"300 K": [0.0016, 0.016, 0.16, 1.1], "600 K": [0.00096, 0.0096, 0.095, 0.88], "900 K": [0.00094, 0.0094, 0.094, 0.93]}, "second": {"300 K": [0.0009, 0.009, 0.086, 0.6], "600 K": [0.00037, 0.0037, 0.036, 0.3], "900 K": [0.00023, 0.0023, 0.023, 0.2]}, "third": {"300 K": [0.00067, 0.0067, 0.064, 0.44], "600 K": [0.00029, 0.0029, 0.029, 0.24], "900 K": [0.00019, 0.0019, 0.019, 0.17]}}, "fermi_level_below_the_valence_band_top_eV": {"300 K": [-0.17, -0.11, -0.05, 0.01], "600 K": [-0.4, -0.28, -0.16, -0.04], "900 K": [-0.64, -0.46, -0.28, -0.09]}, "conductivity_mass_in_electron_masses": {"300 K": [26, 26, 27, 39], "600 K": [52, 52, 53, 59], "900 K": [62, 62, 62, 65]}, "seebeck_mass_in_electron_masses": {"300 K": [5.3, 5.3, 5.2, 4.5], "600 K": [6.0, 6.0, 6.0, 6.2], "900 K": [5.6, 5.6, 5.6, 5.6]}, "highest_power_factor_over_relaxation_time_1e10_W_per_m_K2_s": {"300 K": 1.4, "600 K": 2.5, "900 K": 3.1}, "doping_at_that_power_factor_per_cm3": {"300 K": 4e+20, "600 K": 1e+21, "900 K": 1e+21}, "seebeck_coefficient_at_that_power_factor_microvolt_per_K": {"300 K": 198, "600 K": 230, "900 K": 266}, "gap_of_these_bands_eV": 3.2}, "ground_state": {"method": "r²SCAN+rVV10", "program": "dft", "energy_above_hull_meV_per_atom": 371, "magnetic_order": "none"}, "notes_on_the_results": {"notes": ["The holes are so heavy that they may hop rather than move in bands, which the calculation assumes.", "The bands have a gap of 3.20 eV, against a gap of 3.20 eV without spin–orbit coupling.", "Within 0.3 eV of their top, the valence bands have maxima at the zone-boundary point k = (0.5, 0.5, 0.5) (one valley) and at the zone-boundary point k = (0.5, 0.5, 0) (one valley, 0.09 eV lower). Here k is in the reciprocal axes of the conventional cell. Valleys with a barrier of under 15 meV between them count as one. Where two bands cross, the interpolation can make the crossing look like a valley.", "The sums count the calculated bands' states within 1.2 eV of the band edges, with BoltzTraP2's limit on the Fermi function's argument (fd._FD_XMAX) set to 60. For the second set, our script finds the mean squared velocity at each energy in bins of 0.005 meV, on up to eight randomly shifted k-meshes.", "BoltzTraP2 interpolated the bands from 402 k-points that symmetry leaves distinct, and misses further points near the edges by about 1 meV. The crystal's lattice planes lie up to 8.8 Å apart, so each k-point near a band edge was put on a line of 16 across the zone, at right angles to those planes. As a check, the sums were repeated with lines of half as many, and with a Fourier series that is smoother from one line to the next, each time with other random shifts. That changes the given tables of Seebeck coefficients and conductivities by 2% or less, with a coefficient's size taken as at least 86 μV/K and at most 500.", "The highest power factor is sought among the dopings of 10¹⁷ to 10²¹ per cm³ that give the coefficient the carriers' own sign, and leave the Fermi level within 0.5 eV of the gap. At 600 and 900 K it is still rising at one of those limits."]}, "run_times": {"this_property": ["r²SCAN single point, 2 runs (47 atoms): 7 s (24 k-points) and 18 s (100 k-points) on 16 vCPUs (AMD EPYC).", "r²SCAN single point with band energies, 2 runs (47 atoms, 24 k-points): 14 s (bands at 45 k-points) and 25 s (bands at 91 k-points) on 16 vCPUs (AMD EPYC).", "r²SCAN+SOC single point with band energies, 2 runs (47 atoms, 24 k-points): 50 s (bands at 51 k-points) and 60 s (bands at 40 k-points) on 16 vCPUs (Intel Xeon).", "r²SCAN+SOC single point with band energies, 2 runs (47 atoms, 24 k-points): 96 s (bands at 178 k-points) and 1.9 min (bands at 179 k-points) on 16 vCPUs (Intel Xeon).", "BoltzTraP2, band interpolation and Boltzmann transport, 3 runs (47 atoms, 13 bands): from 7 s (202 irreducible k-points) to 12 s (402 irreducible k-points) on 4 vCPUs (AMD EPYC), summing to 30 s.", "BoltzTraP2, band interpolation and search for valleys (47 atoms, 13 bands, 51 irreducible k-points): 1 s on 4 vCPUs (AMD EPYC).", "Together these used 1.8 vCPU-hours."]}}